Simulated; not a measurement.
{"formula": "SrAl2GeO6", "space_group": "C2/c", "property": "point defect", "of": {"defect": "F on O's site", "site": ["O", "8f", 0.179, 0.0229, 0.0849]}, "method": {"name": "HSE06 supercell at one k-point, with the atoms held where r²SCAN left them after a search in PBEsol, and corrected for its size", "program": "VASP 6.6.1, with our DFT code for the band gap and the permittivities, and pydefect 0.10.1 for the correction"}, "notes": ["Only the nearest neighbours are listed, so longer bonds may be left out.", "The remaining notes are on the crystal's structure and ground state.", "The gap in r²SCAN is typically 20 to 30% too narrow, by our tests."], "caution": "Some of these results are doubtful; see the notes after them.", "values": {"host_band_gap_eV": 5.61, "stable_charges": null, "transition_levels": [{"charges": "+1/-1", "above_valence_band_eV": null, "below_conduction_band_eV": null}]}, "structure": {"cell": {"a": 9.625, "b": 10.931, "c": 5.618, "beta": 110.07}, "sites": [["Sr", "4e", 0, 0.1542, 0.25], ["Al", "8f", 0.2362, 0.08, 0.8419], ["Ge", "4e", 0, 0.6947, 0.25], ["O", "8f", 0.0779, 0.3739, 0.0439], ["O", "8f", 0.1354, 0.2117, 0.698], ["O", "8f", 0.179, 0.0229, 0.0849]], "relaxed_in": "r²SCAN", "starting_structure": "a calculated one from the Alexandria database"}, "ground_state": {"method": "r²SCAN", "program": "our DFT code", "energy_above_hull_meV_per_atom": 60, "magnetic_order": "none"}, "notes_on_the_results": {"notes": ["Charges from +1 to −1 were calculated, in a supercell of 80 atoms whose images lie 10.2 Å apart. There, at one mean-value k-point, away from Γ, VASP relaxed 13 defect structures with PBEsol, and then, with r²SCAN, the best at each charge that the defect held. A relaxation stops, often at its first step in the second functional, once it is predicted to gain under 4 meV more in the first or 8 meV in the second, and that gain is counted. One that runs out of steps may have up to 50 meV left. The size correction (after Kumagai and Oba) uses a static permittivity of 6.3 to 8.3 by axis. Of three sites it is on the one that is lowest at a charge of +1, by 0.16 and 0.26 eV in PBEsol. Its other charges were started only there, and on another site its levels may differ.", "VASP then ran HSE06 on three of the defect's structures and on the perfect cell, with the atoms held. Those are the states that were stable in r²SCAN or might become so, and the hybrid hasn't tested any other charge. The valence-band top is the perfect cell's highest level, moved by r²SCAN's step from its k-point to the true top, and the gap of 5.6 eV is HSE06's by our DFT code.", "As the Fermi level rises through the gap, the defect's charge seems to go from +1 to −1. (+1/−1) isn't settled: at a charge of 0, the study in r²SCAN, with self-interaction taken out, traps its electron, and the hybrid binds it less than that study does, and by under 0.6 eV if at all, on a structure from that study. Whatever that state's energy, the charges +1 and −1 cross 5.13 eV above the valence-band top and 0.48 eV below the conduction-band bottom, so the donor level is at least that deep. The charge of −1 may not be stable at all, since the state at a charge of 0 may lie lower.", "Counting from the valence-band top, the study from r²SCAN's energies, in the same gap, has (+1/0) at 4.29 eV. That study's energy at a charge of 0 isn't plain r²SCAN's, whose self-interaction tends to spread a carrier. The trapped electron's energy is taken from its orbital, as calculated in the same structure without that carrier.", "At a charge of +1, it has 2 Al at 1.84 Å, where O had 2 Al at 1.76 Å. At a charge of −1, it has 2 Al at 1.80 to 2.10 Å and 2 Sr at 2.69 Å, where O had 2 Al at 1.76 Å and 2 Sr at 2.64 to 2.83 Å, and lies 0.5 Å off the site, and one Ge atom has moved 0.8 Å towards the defect's site.", "With self-interaction taken out, the study in r²SCAN traps an electron 1.33 eV from the conduction-band bottom, at a charge of 0. Methods can differ by half an eV or more on such a carrier, even on one structure.", "These further numbers aren't settled. A state at a charge of 0 isn't counted, since a carrier is bound less than in r²SCAN with its self-interaction taken out. If it is counted, then by HSE06's own states, at +1, 0 and −1, the metastable (+1/0) lies 0.41 eV below the conduction-band bottom.", "No starting structure put a second electron into the first one's distortion, so a state with two may lie lower than any here, which would deepen its level or add one.", "HSE06 often makes so wide a gap too narrow, by a few tenths of an eV or, in the widest, by over 2 eV, so levels may lie further from one edge or both than is given, and one just inside the true gap may be missed."], "on_the_method": {"known_error": "Twenty donors' levels were 0.13 eV from measured ones on average, but the eight deeper than 0.1 eV were 0.3 off and the worst 1.2."}}, "run_times": {"this_property": ["Our DFT code, r²SCAN single point (20 atoms, 36 k-points): 25 s on 4 vCPUs (Intel Xeon).", "Our DFT code, HSE06 single point (20 atoms, 24 k-points): 62 s on 16 vCPUs (Intel Xeon).", "Our DFT code, r²SCAN single point with band energies (20 atoms, 75 k-points, bands at 4 k-points): 32 s on 4 vCPUs (Intel Xeon).", "Our DFT code, r²SCAN DFPT Γ-point phonons, permittivity and Born charges with their ground state (20 atoms, 36 k-points, further k-points of its own for the field's response): 82 s on 16 vCPUs (Intel Xeon).", "pydefect, finite-size charge corrections, 19 runs: 2 to 3 s each on 4 vCPUs (AMD EPYC), summing to 40 s.", "Its runs, timed or not, include those on the perfect crystal, and the semilocal search for the defect's structures."]}}